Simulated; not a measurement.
{"formula": "Na4Fe2O5", "space_group": "P2_1/c", "property": "magnetic ground state among collinear orders", "method": {"name": "r²SCAN+U (U = 2.5 eV on Fe)", "program": "dft", "known_error": "On oxides and halides with a U in our tests, it told rightly whether a magnet has a net moment or is an antiferromagnet in 158 of 184, missed measured ordered moments by 0.3 μB on average, and gave an order to 10 of 11 that really have none. Its competing phases and elements may have used any of our builds. Put on one zero, their energies agreed within 0.13 meV per atom in nine of ten, but about one magnetic run in fifty ended in another state."}, "notes": ["The moments are spins alone, and a site's is that within a sphere whose radius is about 0.4 of its atom's shortest bond.", "A label such as Fe1 counts that element's sites, in the structure's order.", "In our tests on oxides, the gap in r²SCAN with a U missed measured ones by 0.5 eV on average, and was about as often too wide as too narrow."], "caution": "Some of these results are doubtful; see the notes after them.", "values": {"magnetic_order": "antiferromagnetic", "kind_of_order_is_decided_in_this_method": true, "net_moment_μB_per_formula_unit": 0.0, "site_moments_μB": {"Fe1": [3.64, -3.64], "Fe2": [3.64, -3.64], "O1": [0.22, -0.22], "O5": [0.22, -0.22]}, "list_of_orders": [{"order": "the ground state's order (spins opposed in all of the Fe2–Fe2 pairs at 3.33 Å, all of the Fe1–Fe1 pairs at 3.36 Å, all of the Fe1–Fe2 pairs at 3.72 Å and all of the Fe1–Fe1 pairs at 5.00 Å)", "energy_meV_per_magnetic_atom": -190}, {"order": "spins opposed in all of the Fe2–Fe2 pairs at 3.33 Å, all of the Fe1–Fe1 pairs at 3.36 Å, all of the Fe1–Fe2 pairs at 3.72 Å and none of the Fe1–Fe1 pairs at 5.00 Å", "energy_meV_per_magnetic_atom": -190}, {"order": "spins opposed in all of the Fe2–Fe2 pairs at 3.33 Å, all of the Fe1–Fe1 pairs at 3.36 Å, half of the Fe1–Fe2 pairs at 3.72 Å and none of the Fe1–Fe1 pairs at 5.00 Å", "energy_meV_per_magnetic_atom": -145}, {"order": "parallel spins", "energy_meV_per_magnetic_atom": 0}]}, "structure": {"cell": {"a": 9.084, "b": 5.669, "c": 12.959, "beta": 118.18}, "sites": [["Na", "4e", 0.1064, 0.1142, 0.1239], ["Na", "4e", 0.2006, 0.5924, 0.0382], ["Na", "4e", 0.3038, 0.0732, 0.9647], ["Na", "4e", 0.3717, 0.6196, 0.8669], ["Fe", "4e", 0.0416, 0.6144, 0.1987], ["Fe", "4e", 0.4557, 0.1589, 0.797], ["O", "4e", 0.0513, 0.2398, 0.9447], ["O", "4e", 0.0807, 0.6697, 0.8213], ["O", "4e", 0.2573, 0.5123, 0.241], ["O", "4e", 0.3903, 0.0645, 0.2025], ["O", "4e", 0.4676, 0.7396, 0.0519]], "relaxed_in": "r²SCAN+U (U = 2.5 eV on Fe)", "starting_structure": "a measured one from the Crystallography Open Database"}, "ground_state": {"method": "r²SCAN+U", "program": "dft", "energy_above_hull_meV_per_atom": 9}, "notes_on_the_results": {"notes": ["By their coarse meshes of k-points, the list's energies can be several meV off.", "Spins are opposed in all of the Fe2–Fe2 pairs at 3.33 Å and in all of the Fe1–Fe1 pairs at 3.36 Å. The spins form alternating (1 0 −1) layers, 1.6 to 2.8 Å apart. The pairs that O bridges at over 140° are Fe–O–Fe at 3.69 Å (165°), all opposed.", "This is the lowest state found from 54 collinear starts. The list's distances and energies, per Fe, are from rougher runs with fewer k-points, on the structure relaxed from parallel spins. With the two compared states relaxed and with the full k-points, this state lies 204 meV per Fe below parallel spins. The list leaves out further states, from −145 up."]}}